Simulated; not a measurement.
{"formula": "ScHf5Zn6", "space_group": "Immm", "property": "Bader charges", "method": {"name": "r²SCAN, with Bader's analysis of the density", "program": "our DFT code", "known_error": "In our tests on over 100 crystals, our DFT code's and VASP's mean charges of an element differed by 0.01 e in the median, and by about 0.3 e at most, in perchlorates, where our DFT code's match a calculation with all the electrons."}, "notes": ["A Bader charge is not an oxidation state: in a salt it's usually smaller, and in an alloy it also counts how the atoms share the space.", "Our own script averages the atoms' charges, and gives any maximum of the density on a bond between two like atoms of a non-metal or metalloid to those atoms.", "Electrons between the atoms, as in an electride, count as an atom's unless the density has a maximum there.", "The values leave out spin–orbit coupling."], "values": {"mean_charges_e": {"Sc": 1.43, "Hf": 1.06, "Zn": -1.12}, "mean_basin_volumes_Å3": {"Sc": 11.5, "Hf": 16.9, "Zn": 19.4}}, "structure": {"cell": {"a": 4.646, "b": 6.57, "c": 13.937}, "sites": [["Sc", "2a", 0, 0, 0], ["Hf", "2d", 0.5, 0, 0.5], ["Hf", "4i", 0, 0, 0.3351], ["Hf", "4j", 0.5, 0, 0.1689], ["Zn", "4h", 0, 0.2559, 0.5], ["Zn", "8l", 0, 0.2475, 0.166]], "relaxed_in": "r²SCAN", "starting_structure": "a calculated one from the Alexandria database"}, "ground_state": {"method": "r²SCAN", "program": "our DFT code", "energy_above_hull_meV_per_atom": 22, "magnetic_order": "none"}, "run_times": {"this_property": ["Our DFT code, r²SCAN single point with Bader charges (12 atoms, 432 k-points): 20 s on 16 vCPUs (AMD EPYC)."]}}